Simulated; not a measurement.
{"formula": "Rb2Pt(SeO3)2", "space_group": "C2/m", "property": "band gap", "method": {"name": "HSE06, without phonons or spin–orbit coupling, but for the values that name the coupling", "program": "dft", "known_error": "We have no test on such crystals, and in our tests on nine compounds of Pd, Pt or Ir without moments, none an oxide, fluoride or chloride, HSE06 missed the measured gap by 0.3 eV on average, either way."}, "notes": ["If this gap lies between the filled and the empty d levels of Pt, excitations within that shell can absorb light far below it.", "HSE06's band edges were sought on its k-mesh, at points where the ground state's bands lie at or near their edges, and where its own levels pointed to a narrower gap. So a place that symmetry doesn't fix is usually taken from those bands, and is only rough.", "The change that spin–orbit coupling makes to the gap is from HSE06 made self-consistent with it.", "Coordinates of k are in the reciprocal axes of the conventional cell."], "caution": "The crystal's structure or ground state is in some doubt; see the notes after the results.", "values": {"band_gap_eV": 3.65, "gap_type": "indirect", "valence_top_at": "zone-boundary point k = (0.5, 0.5, −0.5)", "conduction_bottom_at": "near k = (0.96, 0.37, −0.5)", "least_direct_gap_eV": 3.69, "least_direct_gap_at": "near k = (0.96, 0.42, −0.5)", "band_gap_with_spin_orbit_eV": 3.55, "gap_type_with_spin_orbit": "indirect, but nearly direct", "least_direct_gap_with_spin_orbit_eV": 3.58}, "structure": {"cell": {"a": 12.625, "b": 5.3, "c": 7.425, "beta": 126.05}, "sites": [["Rb", "4i", 0.1897, 0, 0.7651], ["Pt", "2a", 0, 0, 0], ["Se", "4i", 0.428, 0, 0.6576], ["O", "4i", 0.4096, 0, 0.2009], ["O", "8j", 0.113, 0.2465, 0.2477]], "relaxed_in": "r²SCAN+rVV10", "starting_structure": "a calculated one from the Alexandria database"}, "ground_state": {"method": "r²SCAN+rVV10", "program": "dft", "energy_above_hull_meV_per_atom": 101, "band_gap_eV": 2.35, "band_gap_with_spin_orbit_eV": 2.25, "magnetic_order": "none"}, "notes_on_the_results": {"notes": ["The remaining notes are on the crystal's structure and ground state.", "The crystal's relaxation moved far from the starting structure."]}, "run_times": {"this_property": ["HSE06 single point with band energies, 2 runs (11 atoms): 11 s (30 k-points, bands at 3 k-points) and 17 s (45 k-points, bands at 7 k-points) on 16 vCPUs (Intel Xeon).", "HSE06+SOC single point with band energies (11 atoms, 30 k-points, bands at 3 k-points): 97 s on 16 vCPUs (Intel Xeon).", "Together these used 33 vCPU-minutes."]}}